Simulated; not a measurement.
{"formula": "Ag3CuF8", "space_group": "C222", "property": "magnetic ground state among collinear orders", "method": {"name": "r²SCAN+U (U = 3 eV on Cu)", "program": "dft", "known_error": "It can choose the wrong order, or give one to a crystal that really has none, and on three antiferromagnets of divalent Cu in our tests, r²SCAN with a U made the strongest coupling 1.3 to 1.9 times the measured one. Its competing phases and elements may have used any of our builds. Put on one zero, their energies agreed within 0.13 meV per atom in nine of ten, but about one magnetic run in fifty ended in another state."}, "notes": ["The moments are spins alone, and a site's is that within a sphere whose radius is about 0.4 of its atom's shortest bond.", "A label such as Ag1 counts that element's sites, in the structure's order.", "Where Cu is beyond divalent, the gap and the moments can be false: r²SCAN with a U gave both to LaCuO₃, whose films are paramagnetic metals (Wang et al., arXiv:2504.07369, 2025)."], "caution": "Some of these results are doubtful; see the notes after them.", "structure": {"cell": {"a": 5.58, "b": 11.262, "c": 6.042}, "sites": [["Ag", "2a", 0, 0, 0], ["Ag", "4k", 0.25, 0.25, 0.7475], ["Cu", "2d", 0, 0, 0.5], ["F", "4g", 0, 0.2242, 0], ["F", "4h", 0, 0.2091, 0.5], ["F", "8l", 0.2351, 0.0142, 0.7294]], "relaxed_in": "r²SCAN+U (U = 3 eV on Cu)", "starting_structure": "a calculated one from the Alexandria database"}, "values": {"magnetic_order": "ferrimagnetic", "kind_of_order_is_decided_in_this_method": false, "net_moment_μB_per_formula_unit": 2.0, "magnetisation_T": 0.12, "site_moments_μB": {"Ag1": 0.57, "Ag2": [0.39, -0.39], "Cu": 0.79, "F3": 0.15}, "list_of_orders": [{"order": "spins opposed in none of the Ag1–Cu pairs at 3.04 Å, half of the Ag2–Cu pairs at 3.46 Å, all of the Ag2–Ag2 pairs at 4.11 Å, all at 4.14 Å and all of the Ag1–Ag1 pairs at 6.24 Å", "energy_meV_per_magnetic_atom": -44}, {"order": "the ground state's order (spins opposed in none of the Ag1–Cu pairs at 3.04 Å, half of the Ag2–Cu pairs at 3.46 Å, all of the Ag2–Ag2 pairs at 4.11 Å, all at 4.14 Å and none of the Ag1–Ag1 pairs at 6.24 Å)", "energy_meV_per_magnetic_atom": -44}, {"order": "spins opposed in all of the Ag1–Cu pairs at 3.04 Å, half of the Ag2–Cu pairs at 3.46 Å, all of the Ag2–Ag2 pairs at 4.11 Å, all at 4.14 Å and all of the Ag1–Ag1 pairs at 6.24 Å", "energy_meV_per_magnetic_atom": -43}, {"order": "spins opposed in all of the Ag1–Cu pairs at 3.04 Å and none of the Ag1–Ag1 pairs at 6.24 Å (0.6 μB on only 1/3 of the Ag)", "energy_meV_per_magnetic_atom": 0}]}, "ground_state": {"method": "r²SCAN+U", "program": "dft", "energy_above_hull_meV_per_atom": 83}, "notes_on_the_results": {"notes": ["By their coarse meshes of k-points, the list's energies can be several meV off.", "Another structure of this formula, one built by analogy with a form of CeAg₃F₈, in space group R-3m, lies 54 meV per atom below the crystal.", "The magnetic order is undecided, since the lowest states are too close to rank with confidence. One of them has opposed spins and no net moment, and the values are for another. The pairs that F bridges at over 140° are Ag–F–Ag at 4.09 Å (155°) and 4.13 Å (164°), all opposed.", "No state is clearly lower than this one, of those found from 15 collinear starts. The list's distances and energies, per magnetic atom, are from rougher runs with fewer k-points, on the structure relaxed from parallel spins. With the two compared states relaxed and with the full k-points, this state lies 50 meV per magnetic atom below the state that parallel spins led to. Some spins of a parallel start turned over by themselves, so there is no relaxed parallel state to compare with. One of the rougher runs did end with its spins parallel (0.2 to 0.6 μB on Ag), at −0.1 on the list's scale. The list leaves out further states, from −43 up. In the list, the state at 0 is a metal. The atoms that count as magnetic here are 1/3 of the Ag and all of the Cu.", "The electrons with a U may settle in several states, and this is the lowest that a search found in this cell.", "The crystal has moments on Ag, which has no U, and in our tests on such compounds the gap in r²SCAN+U was typically a third of HSE06's."]}}